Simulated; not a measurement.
{"formula": "KPuSnS3", "space_group": "P2_1/m", "property": "refractive index and optical absorption", "method": {"name": "r²SCAN+rVV10 by independent particles, moved to HSE06's gap, without excitons, local fields, phonons or spin–orbit coupling", "program": "dft", "known_error": "We have no test on magnets, and in our tests on 54 other crystals with direct gaps over 1.2 eV, it missed the refractive index measured below the gap by 3% on average."}, "notes": ["Spin–orbit coupling, which is left out, splits a partly filled f shell, and may change the gap and this spectrum markedly.", "The onsets share the error of HSE06's gap. We have no test on such magnets, and in our tests on four magnetic dioxides of actinides HSE06 missed the measured gap by 0.3 eV on average.", "The remaining notes are on the crystal's structure and ground state.", "A partly filled 5f shell has several states in r²SCAN, and a calculation can end in one that is up to 0.1 eV per atom above the lowest, with another gap and another ranking of the magnetic orders.", "r²SCAN puts the filled 5f levels of plutonium too high and the empty ones too low, so the real gap may be much wider than r²SCAN's.", "With spin–orbit coupling a gap in r²SCAN+rVV10 is usually too narrow, so it needn't be nearer the real one than the gap without.", "r²SCAN+rVV10 can choose the wrong magnetic order, or give one to a crystal that really has none."], "caution": "Some of these results are doubtful; see the notes after them.", "structure": {"cell": {"a": 7.913, "b": 4.08, "c": 11.467, "beta": 106.42}, "sites": [["K", "2e", 0.1953, 0.25, 0.2336], ["Pu", "2e", 0.6331, 0.25, 0.1495], ["Sn", "2e", 0.176, 0.25, 0.5601], ["S", "2e", 0.1144, 0.25, 0.7667], ["S", "2e", 0.609, 0.25, 0.3893], ["S", "2e", 0.6175, 0.25, 0.9061]], "relaxed_in": "r²SCAN+rVV10", "starting_structure": "a calculated one from the Alexandria database"}, "values": {"refractive_index_at_long_wavelengths": 2.37, "electronic_permittivity": 5.6, "refractive_index_at_589_nm": 2.63, "refractive_index_at_589_nm_by_polarisation": {"at 29° from a": 2.34, "along b": 2.69, "at 46° from c": 2.84}, "birefringence_at_long_wavelengths": 0.319, "birefringence_at_589_nm": 0.499, "abbe_number": null, "onset_of_direct_absorption_at_1_per_μm_eV": 1.91, "onset_above_band_gap_eV": 0.16, "onset_of_direct_absorption_at_10_per_μm_eV": 2.89, "direct_absorption_at_589_nm_per_μm": 3.5, "efficiency_of_an_ideal_solar_cell_0.5_μm_thick_by_direct_absorption_percent": 22.7}, "ground_state": {"method": "r²SCAN+rVV10", "program": "dft", "energy_above_hull_meV_per_atom": 63, "magnetic_order": "ferromagnetic", "kind_of_order_is_decided_in_this_method": false}, "notes_on_the_results": {"notes": ["Every transition is moved up by 1.05 eV, which makes the least direct gap 1.75 eV, as in HSE06. That is also its band gap.", "The transition across r²SCAN+rVV10's least direct gap, at Γ, is weak: its Kane energy 2|p|²/m is 0.02 eV, as a mean over polarisations. The first transition at that point whose mean Kane energy is 1 eV or more lies 1.01 eV higher.", "Some polarisation reaches 1 per μm at 1.85 eV, and at 2.31 eV all of them do, a spread of 0.45 eV. The first polarisation lies along b and the last at 10° from a, 90° apart.", "Up to 9 eV, the mean ε₂, smoothed by 0.1 eV, has peaks of 3.5 at 3.3 eV, 5.0 at 4.0 eV and 6.6 at 6.2 eV.", "Light of 589 nm lies above the direct gap, so the index there is the real part of a complex one, which we haven't tested and which can change fast with the wavelength. The mean index rises by 0.0396 from 656 to 486 nm, for an Abbe number of 41.1, which doesn't count, since the crystal absorbs at or near those wavelengths.", "Sunlight (AM1.5G) offers 21.1 mA/cm² above the band gap of 1.75 eV, of which a film 500 nm thick on a mirror, with no reflection at its front, absorbs 17.1. With only the radiative loss of a perfect absorber with that gap, a film's efficiency would be 22.7%. That is as uncertain as the absorption near the edge.", "The shift exceeds the gap that it corrects, so the strength of the absorption near the edge is uncertain. Where that absorption is strong, the index is uncertain too, even at long wavelengths. In a magnet one shift for all transitions is crude, and those within an ion's own shell, which colour many such crystals, are missing. Local fields would lower the index and the absorption most for light polarised perpendicular to its layers. In our tests on four layered semiconductors, that index less the one within the layers was 0.2 to 0.6 too high, so a large birefringence may be half the real one, and a small one many times too small or of the wrong sign. With Pu, spin–orbit coupling could lower the edge by anything from almost nothing to about 1.2 eV, and no value from this spectrum is corrected for that. If p, d or f levels of Pu form a band edge, spin–orbit coupling mixes them, which can brighten a weak or forbidden transition, though not one that parity forbids, and can shrink the spread between polarisations. r²SCAN+rVV10 misplaces the f levels of Pu, so the transitions from or to them are unreliable.", "The remaining notes are on the crystal's structure and ground state.", "The ground state's moments on plutonium are the spins alone, without the orbital moments that spin–orbit coupling brings. The real moments on plutonium, and their order, may be quite different, or they may vanish.", "The magnetic order is undecided, since the lowest states are too close to rank with confidence."]}, "run_times": {"this_property": ["HSE06 single point with band energies, 2 runs (12 atoms, 30 k-points, bands at 8 k-points, spin-polarised): 13 to 18 min each on 16 vCPUs (Intel Xeon).", "PBEsol+U single point, 2 runs (12 atoms, 8 k-points, spin-polarised): 19 to 28 s each on 4 vCPUs (Intel Xeon).", "PBEsol+U search for the lowest filling of the orbitals (12 atoms, 8 k-points, spin-polarised, light settings): 2.1 min on 4 vCPUs (Intel Xeon).", "r²SCAN+rVV10 single point with independent-particle optics, 2 runs (12 atoms, 160 k-points, spin-polarised): 96 s (1 k-point for the optics, 44 empty bands) and 25 min (87 empty bands, k·p interpolation between the k-points) on 16 vCPUs (Intel Xeon).", "Together these used 15 vCPU-hours."]}}